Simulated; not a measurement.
{"formula": "YCu2Br6", "space_group": "C2/c", "property": "Bader charges", "method": {"name": "r²SCAN+U+rVV10 (U = 3 eV on Cu), with Bader's analysis of the density", "program": "our DFT code", "known_error": "In our tests on over 100 crystals, our DFT code's and VASP's mean charges of an element differed by 0.01 e in the median, and by about 0.3 e at most, in perchlorates, where our DFT code's match a calculation with all the electrons."}, "notes": ["Sites are numbered by element in the order of the structure's list, and are given only where an element's atoms differ by 0.05 e or more.", "A Bader charge is not an oxidation state: in a salt it's usually smaller, and in an alloy it also counts how the atoms share the space.", "Our own script averages the atoms' charges, and gives any maximum of the density on a bond between two like atoms of a non-metal or metalloid to those atoms.", "The remaining notes are on the crystal's structure and ground state.", "r²SCAN+U+rVV10 can choose the wrong magnetic order, or give one to a crystal that really has none."], "caution": "The crystal's structure or ground state is in some doubt; see the notes after the results.", "values": {"mean_charges_e": {"Y": 2.09, "Cu": 0.64, "Br": -0.56}, "charges_of_unlike_sites_e": {"Br1": -0.41, "Br2": -0.58, "Br3": -0.7}, "mean_basin_volumes_Å3": {"Y": 14.8, "Cu": 14.5, "Br": 36.3}}, "structure": {"cell": {"a": 14.364, "b": 12.595, "c": 6.675, "beta": 119.52}, "sites": [["Y", "4e", 0, 0.093, 0.25], ["Cu", "8f", 0.0753, 0.413, 0.1834], ["Br", "8f", 0.1152, 0.4146, 0.61], ["Br", "8f", 0.131, 0.2362, 0.1864], ["Br", "8f", 0.1301, 0.0692, 0.7207]], "relaxed_in": "r²SCAN+U+rVV10 (U = 3 eV on Cu)", "starting_structure": "a calculated one from the Alexandria database"}, "ground_state": {"method": "r²SCAN+U+rVV10", "program": "our DFT code", "energy_above_hull_meV_per_atom": 56, "magnetic_order": "antiferromagnetic"}, "notes_on_the_results": {"notes": ["The remaining notes are on the crystal's structure and ground state.", "The crystal's relaxation moved far from the starting structure.", "Where a spin is spread over several atoms, as here, the gap in r²SCAN+U+rVV10 was mostly from a tenth to nearly all of HSE06's in our tests."]}, "run_times": {"this_property": ["Our DFT code, r²SCAN+U+rVV10 single point with Bader charges (18 atoms, 81 k-points, spin-polarised): 2.3 min on 16 vCPUs (Intel Xeon)."]}}